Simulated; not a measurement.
{"formula": "BaBiSbO6", "space_group": "P-31c", "property": "refractive index and optical absorption", "method": {"name": "r²SCAN by independent particles, moved to HSE06's gap, without excitons, local fields, phonons or spin–orbit coupling", "program": "dft", "known_error": "In our tests on 54 crystals with direct gaps over 1.2 eV, it missed the refractive index measured below the gap by 3% on average, while Abbe numbers were about a quarter too high, and absorption near the edge was often only half the measured."}, "notes": ["If p, d or f levels of Bi and Sb form a band edge, spin–orbit coupling mixes them, which can brighten a weak or forbidden transition, though not one that parity forbids, and can shrink the spread between polarisations.", "The onsets share the error of HSE06's gap. In our tests on 31 oxides and halides of Zn, Cd, Ga, In, Ge, Sn or Sb, HSE06's gap was nearly always narrower than the measured one, by 0.55 eV on average.", "The remaining notes are on the crystal's structure and ground state.", "The gap in r²SCAN is typically 20 to 30% too narrow, by our tests."], "values": {"refractive_index_at_long_wavelengths": 1.9, "electronic_permittivity": 3.62, "refractive_index_at_589_nm": 1.96, "refractive_index_at_589_nm_by_polarisation": {"across c": 1.98, "along c": 1.9}, "birefringence_at_long_wavelengths": 0.068, "birefringence_at_589_nm": 0.079, "abbe_number": 22, "onset_of_direct_absorption_at_1_per_μm_eV": 3.8, "onset_above_band_gap_eV": 0.44, "onset_of_direct_absorption_at_10_per_μm_eV": 4.12, "direct_absorption_at_589_nm_per_μm": 0, "efficiency_of_an_ideal_solar_cell_0.5_μm_thick_by_direct_absorption_percent": 0.5}, "structure": {"cell": {"a": 5.469, "c": 11.574}, "sites": [["Ba", "2b", 0, 0, 0], ["Bi", "2c", "1/3", "2/3", 0.25], ["Sb", "2d", "2/3", "1/3", 0.25], ["O", "12i", 0.0149, 0.39, 0.6507]], "relaxed_in": "r²SCAN", "starting_structure": "a calculated one from the Alexandria database"}, "ground_state": {"method": "r²SCAN", "program": "dft", "energy_above_hull_meV_per_atom": 3, "magnetic_order": "none"}, "notes_on_the_results": {"notes": ["Every transition is moved up by 0.94 eV, which makes the least direct gap 3.38 eV, as in HSE06. The band gap in HSE06 is 3.36 eV, and without phonons nothing is absorbed between the two.", "The transition across r²SCAN's least direct gap, at Γ, is weak: its Kane energy 2|p|²/m is 0.03 eV, as a mean over polarisations (0.05 across c and 0.00 along c). That is summed over the 2 transitions within about 0.03 eV of the lowest. The first transition at that point whose mean Kane energy is 1 eV or more lies 0.58 eV higher.", "Direct absorption that is under 1 per μm, but can still matter in a thick piece, begins at the least direct gap of 3.38 eV.", "Some polarisation reaches 1 per μm at 3.72 eV, and at 3.94 eV all of them do, a spread of 0.22 eV. By axis, it is first reached at 3.72 eV across c and 3.94 eV along c.", "Up to 10 eV, the mean ε₂, smoothed, has 6 peaks, of which the lowest in energy and the most prominent are 3.3 at 4.8 eV, 2.8 at 7.0 eV, 3.9 at 7.5 eV and 4.3 at 8.7 eV."]}, "run_times": {"this_property": ["HSE06 single point with band energies (18 atoms, 48 k-points, bands at 3 k-points): 38 s on 16 vCPUs (AMD EPYC).", "r²SCAN single point with independent-particle optics, 2 runs (18 atoms, 75 k-points): 17 s (1 k-point for the optics, 38 empty bands) and 9.5 min (71 empty bands) on 4 vCPUs (AMD EPYC).", "Together these used 49 vCPU-minutes."]}}